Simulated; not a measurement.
{"formula": "C18H14Br4N2O6", "space_group": "P-1", "property": "relaxed structure and formation energy", "method": {"name": "r²SCAN+rVV10", "program": "dft", "known_error": "On molecular and organic crystals with hydrogen in our tests, none with a Hubbard U, it put 14 formation energies 0.1 eV per atom below their measured enthalpies, and made volumes 5% too small, on average. Its competing phases and elements may have used any of our builds. Put on one zero, their energies agreed within 0.13 meV per atom in nine of ten, but about one magnetic run in fifty ended in another state."}, "notes": ["The hull is built from a list of measured and predicted phases of these elements, in the same method. Most of those were relaxed by a learned potential and then loosely by DFT, which in a few left the potential's cell as it was.", "The formation energy leaves out zero-point energy, which matters with so much hydrogen, and in our tests those of compounds rich in N–H bonds lay 0.06 to 0.19 eV per atom below their measured enthalpies.", "The cohesive energy is relative to free atoms, and not to free molecules.", "An organic compound can lie far above the hull and still keep, since its bonds change only over high barriers.", "The groups are judged by their atoms' distances, and leave out bonds to metals.", "A label such as C1 counts that element's sites, in the structure's order.", "The formation energy is relative to graphite, H₂ molecules, O₂ molecules, N₂ molecules and solid Br₂.", "Our list of phases has no other structure of this formula, so none was compared.", "In a crystal of molecules, the gap in r²SCAN+rVV10 was typically 35 to 45% narrower than by G₀W₀ in our tests."], "structure": {"cell": {"a": 6.375, "b": 9.093, "c": 9.663, "alpha": 65.5, "beta": 88.25, "gamma": 75.61}, "sites": [["C", "2i", 0.0772, 0.1373, 0.4786], ["C", "2i", 0.0835, 0.4834, 0.9497], ["C", "2i", 0.0914, 0.8962, 0.428], ["C", "2i", 0.1263, 0.3358, 0.9287], ["C", "2i", 0.1686, 0.034, 0.4072], ["C", "2i", 0.1914, 0.7853, 0.3486], ["C", "2i", 0.2041, 0.5987, 0.8724], ["C", "2i", 0.281, 0.3086, 0.8331], ["C", "2i", 0.3542, 0.566, 0.7764], ["H", "2i", 0.0405, 0.2409, 0.9846], ["H", "2i", 0.1121, 1.005, 0.8676], ["H", "2i", 0.1861, 0.7145, 0.8845], ["H", "2i", 0.2291, 0.883, 0.0271], ["H", "2i", 0.3215, 0.1957, 0.8144], ["H", "2i", 0.448, 0.652, 0.7106], ["H", "2i", 0.5035, 0.4013, 0.6819], ["O", "2i", 0.1204, 0.8323, 0.2134], ["O", "2i", 0.2446, 0.9161, 0.9185], ["O", "2i", 0.3386, 0.6571, 0.4245], ["N", "2i", 0.3889, 0.4237, 0.7588], ["Br", "2i", 0.1754, 0.3265, 0.4524], ["Br", "2i", 0.3988, 0.0738, 0.2801]], "relaxed_in": "r²SCAN+rVV10", "before_relaxation": {"source": "a measured one from the Crystallography Open Database", "space_group": "P-1", "cell": {"a": 6.503, "b": 9.249, "c": 9.987, "alpha": 64.12, "beta": 85.87, "gamma": 73.74}, "sites": [["C", "2i", 0.0749, 0.1344, 0.4804], ["C", "2i", 0.0825, 0.4836, 0.948], ["C", "2i", 0.0933, 0.8997, 0.4265], ["C", "2i", 0.1149, 0.3444, 0.9214], ["C", "2i", 0.1669, 0.0348, 0.4078], ["C", "2i", 0.1944, 0.7933, 0.3461], ["C", "2i", 0.208, 0.5919, 0.8752], ["C", "2i", 0.2679, 0.3159, 0.8268], ["C", "2i", 0.3549, 0.5592, 0.7789], ["H", "2i", 0.0329, 0.2698, 0.9677], ["H", "2i", 0.1152, 0.997, 0.8711], ["H", "2i", 0.1927, 0.6859, 0.8916], ["H", "2i", 0.2539, 0.8878, 0.0277], ["H", "2i", 0.2906, 0.2208, 0.811], ["H", "2i", 0.4351, 0.6338, 0.7277], ["H", "2i", 0.4899, 0.3937, 0.6971], ["O", "2i", 0.1203, 0.8416, 0.217], ["O", "2i", 0.2487, 0.9074, 0.9249], ["O", "2i", 0.3443, 0.6665, 0.4161], ["N", "2i", 0.3843, 0.4226, 0.7575], ["Br", "2i", 0.1704, 0.319, 0.4554], ["Br", "2i", 0.3935, 0.0788, 0.28]]}}, "values": {"formation_energy_eV_per_atom": -0.288, "energy_above_hull_meV_per_atom": 252, "cohesive_energy_eV_per_atom": 4.93, "band_gap_eV": 2.19, "gap_is_direct": false, "least_direct_gap_eV": 2.22, "density_g_per_cm3": 2.27, "volume_Å3_per_atom": 11.18, "magnetic_order": "none", "covalent_groups_of_non_metals_per_formula_unit": {"C8Br4O4": 1, "C10H10N2": 1, "H2O": 2}, "dimensions_of_bonding": 0, "is_polar": false, "nearest_neighbours_Å": {"H–O": 0.97, "H–N": 1.07, "C–H": 1.08, "C–O": 1.25, "C–C": 1.38, "C–Br": 1.89}, "neighbours": {"C1 and C5": "2 C at 1.39 Å (120° apart) and 1 Br at 1.89 Å", "C2 and C3": "3 C at 1.39 to 1.52 Å", "C4 and C7": "1 H at 1.08 Å and 2 C at 1.38 to 1.40 Å (C–C–C 120°)", "C6": "2 O at 1.25 Å (127° apart) and 1 C at 1.52 Å", "C8 and C9": "1 H at 1.08 Å, 1 N at 1.34 Å and 1 C at 1.38 Å (N–C–C 120 to 121°)", "H1, H3, H5 and H6": "1 C at 1.08 Å", "H2": "1 O at 0.98 Å, facing 1 O at 1.74 Å (O–H···O 176°)", "H4": "1 O at 0.97 Å, facing 1 O at 1.82 Å (O–H···O 164°)", "H7": "1 N at 1.07 Å, facing 1 O at 1.57 Å (N–H···O 171°)", "O1 and O3": "1 C at 1.25 Å", "O2": "2 H at 0.97 and 0.98 Å (105° apart)", "N": "1 H at 1.07 Å and 2 C at 1.34 Å (C–N–C 122°)", "Br1 and Br2": "1 C at 1.89 Å"}, "lowest_mixture_of_other_formulas": [{"formula": "C", "share_of_atoms": 0.364}, {"formula": "NH4Br", "space_group": "P-43m", "share_of_atoms": 0.273, "formation_energy_eV_per_atom": -0.6, "structure_is_from": "the Materials Project"}, {"formula": "(H3O)Br", "space_group": "R3m", "share_of_atoms": 0.227, "formation_energy_eV_per_atom": -0.827, "structure_is_from": "the Materials Project"}, {"formula": "CO2", "space_group": "Pa-3", "share_of_atoms": 0.136, "formation_energy_eV_per_atom": -1.384, "structure_is_from": "the Materials Project"}], "energy_above_that_mixture_meV_per_atom": 252}, "measured": ["Measured at 293 K: a = 6.503 Å, b = 9.249 Å, c = 9.987 Å, α = 64.12°, β = 85.87° and γ = 73.74° (Kumagai and Kawata, Acta Crystallographica E, 2011; COD 2231930). The relaxed volume is 5.0% smaller. In the measured cell, the relaxed fractional coordinates put every atom but H within 0.11 Å of its measured place, and every H within 0.26 Å. A measured place of H is often rough, above all where it was found with X-rays, which hardly see H and put it too near the atom that it is bonded to.", "Measured: volume 11.77 Å³/atom (293 K, diffraction)."], "notes_on_the_results": {"notes": ["DFT reaches this structure both by itself and after a learned potential has taken the relaxation's first steps. No distortion of lower symmetry was looked for, except any that an order of spins or orbitals brings, so the crystal may be unstable against one.", "The strongest bonds, judged by their lengths, form separate C₁₀H₁₀N₂, C₈O₄Br₄ and H₂O groups, and the shortest contact between those is H–O at 1.57 Å. Between atoms other than H it is O–N at 2.64 Å.", "No moments survive from a start with parallel spins.", "The band gap is indirect, from the zone-boundary point k = (0, 0.5, 0) to the zone-boundary point k = (0.5, 0, 0). The least direct gap lies at the zone-boundary point k = (0, 0.5, 0). Here k is in the reciprocal axes of the conventional cell."]}, "run_times": {"relaxation_and_ground_state": ["The learned potential PET-MAD, first guess at the structure, which DFT may not use (44 atoms): 29 s on 4 vCPUs (AMD EPYC).", "r²SCAN+rVV10 single point, 2 runs (44 atoms, 24 k-points, spin-polarised): 13 to 14 s each on 16 vCPUs (AMD EPYC).", "r²SCAN+rVV10 relaxation, 4 runs (44 atoms): from 12 s (12 k-points, 8 steps) to 29 s (24 k-points, 13 steps) on 16 vCPUs (AMD EPYC), summing to 78 s.", "r²SCAN+rVV10 single point with band energies, 3 runs (44 atoms, 24 k-points): from 11 s (bands at 15 k-points) to 25 s (bands at 117 k-points) on 16 vCPUs, summing to 51 s.", "Together these used 44 vCPU-minutes."]}}